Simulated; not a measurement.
{"formula": "MgNi4Rh", "space_group": "F-43m", "property": "Bader charges", "method": {"name": "r²SCAN, with Bader's analysis of the density", "program": "our DFT code", "known_error": "In our tests on over 100 crystals, our DFT code's and VASP's mean charges of an element differed by 0.01 e in the median, and by about 0.3 e at most, in perchlorates, where our DFT code's match a calculation with all the electrons."}, "notes": ["A Bader charge is not an oxidation state: in a salt it's usually smaller, and in an alloy it also counts how the atoms share the space.", "Our own script averages the atoms' charges, and gives any maximum of the density on a bond between two like atoms of a non-metal or metalloid to those atoms.", "Electrons between the atoms, as in an electride, count as an atom's unless the density has a maximum there.", "The remaining notes are on the crystal's structure and ground state.", "r²SCAN can give a metal moments that are too large, or that the real one lacks, and can choose the wrong order."], "caution": "The crystal's structure or ground state is in some doubt; see the notes after the results.", "values": {"mean_charges_e": {"Mg": 1.63, "Ni": -0.27, "Rh": -0.56}, "mean_basin_volumes_Å3": {"Mg": 5.2, "Ni": 12.4, "Rh": 18.4}}, "structure": {"cell": {"a": 6.64}, "sites": [["Mg", "4a", 0, 0, 0], ["Ni", "16e", 0.6246, 0.6246, 0.6246], ["Rh", "4c", 0.25, 0.25, 0.25]], "relaxed_in": "r²SCAN", "starting_structure": "a calculated one from the Alexandria database"}, "ground_state": {"method": "r²SCAN", "program": "our DFT code", "energy_above_hull_meV_per_atom": 111, "magnetic_order": "ferromagnetic"}, "notes_on_the_results": {"notes": ["The remaining notes are on the crystal's structure and ground state.", "The ground state leaves out spin–orbit coupling, which is strong on Rh, and can change or remove the moments, and with them the order and any gap."]}, "run_times": {"this_property": ["Our DFT code, r²SCAN single point with Bader charges (6 atoms, 12×12×12 k-mesh, spin-polarised): 67 s on 4 vCPUs (AMD EPYC)."]}}